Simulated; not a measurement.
{"formula": "Co3Ni2", "space_group": "R-3m", "property": "plasma frequency and Fermi velocity", "method": {"name": "r²SCAN", "program": "The DFT code and BoltzTraP2 26.3.1", "known_error": "In our tests on 28 metals, its plasma frequencies missed the measured ones by 13% in the median and were mostly too high, most of all in the magnets Fe and FeSn, at 1.7 and 2.6 times the measured."}, "notes": ["BoltzTraP2 interpolated the bands from 515 irreducible k-points. The sums over the Fermi surface are at 300 K, without spin–orbit coupling. The plasma frequency is Drude's, unscreened. All electrons are taken to have one mean free path λ, which isn't calculated. Correlations that make electrons heavier are left out.", "These are the figures of the magnetic order that is given, and can change much with that order.", "The remaining notes are on the crystal's structure and ground state.", "r²SCAN puts the magnetic metals Cr, Fe and Co too low in energy beside many of their compounds, so one that has been made can seem unstable, most of all where that element is among its competing phases.", "r²SCAN can give a metal moments that are too large, or that the real one lacks, and can choose the wrong order."], "structure": {"cell": {"a": 2.459, "c": 30.414}, "sites": [["Co", "3a", 0, 0, 0], ["Co", "6c", 0, 0, 0.1994], ["Ni", "6c", 0, 0, 0.4]], "relaxed_in": "r²SCAN", "starting_structure": "a calculated one from the Alexandria database"}, "values": {"plasma_frequency_eV": 7.08, "rms_fermi_velocity_1e5_m_per_s": 5.1, "resistivity_times_mean_free_path_1e-16_ohm_m2": 6.28, "lowest_plasma_frequency_eV": 6.2, "highest_plasma_frequency_eV": 7.49, "resistivity_times_mean_free_path_along_best_axis_1e-16_ohm_m2": 5.21, "resistivity_times_mean_free_path_along_worst_axis_1e-16_ohm_m2": 10.7, "spin_polarisation_of_current_percent": 48}, "ground_state": {"method": "r²SCAN", "program": "dft", "energy_above_hull_meV_per_atom": 37, "magnetic_order": "ferromagnetic"}, "notes_on_the_results": {"notes": ["The plasma frequency is 7.49 eV in the ab plane and 6.20 along c, with a root mean square of 7.08.", "The resistivity times λ is 5.21 × 10⁻¹⁶ Ω m² in the ab plane and 10.7 along c, with a harmonic mean of 6.28.", "The mean plasma frequency is 6.09 eV for the majority spin and 3.62 eV for the minority spin, which add in squares. In these sums the two spins have 0.13 and 0.65 states per eV and atom, with root-mean-square velocities of 10.7 and 2.86 × 10⁵ m/s. With one relaxation time, the current's spin polarisation is 48%, in favour of the majority spin.", "The remaining notes are on the crystal's structure and ground state.", "Another structure of this formula, one built by analogy with a form of Fe₃Ni₂, in space group P4/mmm, lies 17 meV per atom below the crystal."]}, "run_times": {"this_property": ["r²SCAN single point with band energies (5 atoms, 1,600 k-points, bands at 165 k-points, spin-polarised): 23 s on 4 vCPUs (AMD EPYC).", "r²SCAN single point with band energies, 2 runs (5 atoms, 1,600 k-points, spin-polarised): 14 s (bands at 320 k-points) and 16 s (bands at 515 k-points) on 16 vCPUs (AMD EPYC).", "BoltzTraP2, band interpolation and Boltzmann transport, 2 runs (5 atoms, 15 bands): 48 s (515 irreducible k-points) and 51 s (165 irreducible k-points) on 4 vCPUs (Intel Xeon).", "Together these used 16 vCPU-minutes."]}}